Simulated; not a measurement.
{"material": "amorphous SnO₂", "defect": "interstitial Cl", "method": "These results are calculated by density functional theory, in the hybrid HSE06 unless a key names another functional. The film is modelled by 6 periodic cells, with no surface, which were chosen from 8 for a low energy and a wide gap. First the learned potential PET-MAD-S 1.6 quenched them from the melt at about 60 K/ps, with springs to keep hot anions from pairing. r²SCAN then aged each by keeping whichever of over 100 local disturbances lowered it, and r²SCAN+rVV10 relaxed it to zero stress. Plain r²SCAN then relaxed its atoms once more. Each site is a random hollow of a cell. The film only relaxes about the defect, and isn't melted or annealed with it, so an impurity that was there during growth may be bonded otherwise. The search can move the defect by a bond or more, and to another place at each charge. Our plane-wave PAW DFT code relaxed each charge at fixed volume and spin, first in r²SCAN (500 eV) from distorted starts and from the neighbouring charges' structures, and then in HSE06 (450 eV) from the best of those, at the k-point (¼, ¼, ¼), with Γ too for the band edges. Spin–orbit coupling and zero-point motion are left out. Charged cells have Kumagai and Oba's correction, and vertical levels that of Gake et al., both in our own code, with the film's dielectric constants from perturbation theory in r²SCAN, at Γ in one to three of its cells.", "known_error": "In our tests, mostly on vacancies, H and main-group guests in oxides and nitrides, a site's thermodynamic level in HSE06 moved by 0.05 eV in VASP at the same structures (root mean square), by 0.2 in a cell four times as large, and by 0.2 with 60% more starts, which moved a mean of six sites by 0.1. Most hardly moved, and a few by 1 eV or more. Those starts moved HSE06's vertical levels by 0.4 eV, and formation energies in both HSE06 and r²SCAN by 0.2, apart from two sites in Si₃N₄. Where we compared them, HSE06's gaps of such cells lay from about 1.5 eV under measured ones (SiO₂ and AlN) to about 1 over (Nb₂O₅), so whether a level near an edge is in a real film's gap isn't settled.", "check_against_measurements": "In HSE06, eleven vertical levels in amorphous oxides were 0.9 eV from measured absorption, photoemission and detrapping energies (root mean square), which misses our bar of 0.6, though an absorption also has the attraction that these leave out. The error in a change was 1.2 eV, against 2.1 for predicting none. HSE06's thermodynamic levels in two silicate glasses failed against redox potentials in melts: under 80% of pairs were in order, and changes were worse than predicting none. A melt compensates each charge and these cells don't, and the errors follow the defect's charge, by about 1 eV for each unit.", "definitions": "A level is the Fermi level at which two relaxed charges are equal in energy, whatever barrier lies between them. A vertical level keeps the atoms of its first charge, and has no attraction between electron and hole. Each method's edges are its own highest filled and lowest empty levels of the same cell with nothing added. They can be tail states, and they and the film's own traps can lie on the miscoordinated atoms that a fast quench leaves. U is the level at which a charge gains an electron less that at which it loses one. It is given only at sites where every carrier is on or beside the defect, so its mean needn't be the difference of the mean levels. A carrier counts as spread if under about half of it lies in a sphere of 15 atoms' volume. So small a cell can't hold a shallow, hydrogen-like state. A state with no unpaired electron is spin-restricted. Each method has its own state of each charge, which is the lowest that it found, except that one with a spread carrier has to be 0.7 eV lower to count, and one with a carrier trapped elsewhere 0.5 eV. Charges that weren't tried can be lower, as the film itself can trap further carriers. A bond is any contact within 0.45 Å of the covalent radii's sum that no third atom bridges at over 80°. Formation energies have the Fermi level at the method's own valence edge, and exchange atoms with Cl₂ molecules. They leave out what the glass itself gained, where undoing the defect shows a gain. An atom's spin or share is that in its Voronoi cell.", "charges_tried": ["+1", "0", "−1"], "site": "3 of 6", "place_angstrom": [6.62, 4.0, 4.14], "the_host_cells_atoms_by_number_of_bonds_in_r2scan": {"O": {"2": 6, "3": 63, "4": 1}, "Sn": {"5": 7, "6": 26, "7": 2}}, "structure_before_relaxing_made_from_the_r2scan_host": {"lattice_angstrom": [[11.055, -0.029, 0.294], [-0.033, 10.935, 0.009], [0.3, 0.011, 10.992]], "positions_angstrom": {"O1": [2.7, 7.37, 2.91], "O2": [2.78, 3.49, 9.49], "O3": [1.18, 5.95, 7.77], "O4": [7.9, 0.56, 2.01], "O5": [6.84, 5.52, 5.98], "O6": [4.8, 1.74, 8.73], "O7": [2.61, 1.46, 0.22], "O8": [8.23, 10.65, 9.56], "O9": [5.56, 3.01, 2.91], "O10": [2.59, 2.99, 2.46], "O11": [0.61, 1.98, 4.52], "O12": [7.83, 2.96, 0.97], "O13": [1.97, 9.09, 0.44], "O14": [7.21, 7.08, 8.13], "O15": [4.06, 9.74, 4.47], "O16": [9.7, 3.33, 2.94], "O17": [9.35, 5.8, 1.51], "O18": [0.13, 1.37, 2.03], "O19": [7.12, 10.46, 4.66], "O20": [9.08, 8.6, 1.82], "O21": [4.28, 8.81, 1.6], "O22": [10.06, 2.0, 10.49], "O23": [0.79, 4.03, 0.92], "O24": [5.97, 6.22, 0.98], "O25": [1.01, 0.75, 8.56], "O26": [7.3, 2.16, 9.53], "O27": [8.16, 2.06, 5.32], "O28": [6.03, 9.34, 8.86], "O29": [4.52, 7.63, 10.32], "O30": [3.42, 7.42, 5.32], "O31": [0.66, 7.01, 1.48], "O32": [7.35, 5.45, 2.99], "O33": [8.42, 9.14, 6.77], "O34": [9.36, 4.67, 5.61], "O35": [11.0, 7.51, 10.44], "O36": [6.04, 3.33, 7.26], "O37": [6.68, 8.38, 2.82], "O38": [2.47, 0.24, 2.85], "O39": [9.8, 6.7, 7.44], "O40": [1.32, 10.71, 5.54], "O41": [7.27, 4.78, 9.84], "O42": [4.96, 6.11, 3.9], "O43": [10.12, 9.22, 8.73], "O44": [9.99, 0.81, 7.36], "O45": [6.08, 8.06, 5.68], "O46": [10.35, 4.78, 9.79], "O47": [9.61, 10.64, 4.34], "O48": [6.77, 0.32, 7.13], "O49": [5.82, 0.34, 11.05], "O50": [1.97, 8.74, 7.93], "O51": [0.37, 9.19, 2.78], "O52": [0.8, 8.02, 5.4], "O53": [0.29, 5.29, 3.59], "O54": [10.34, 10.58, 0.36], "O55": [3.63, 10.47, 9.78], "O56": [4.91, 3.15, 0.35], "O57": [4.92, 1.18, 5.28], "O58": [8.94, 3.64, 7.96], "O59": [3.32, 3.18, 4.81], "O60": [4.87, 0.6, 2.34], "O61": [3.58, 5.29, 1.36], "O62": [2.79, 1.67, 7.18], "O63": [4.0, 9.92, 7.06], "O64": [9.13, 7.14, 4.39], "O65": [0.76, 3.43, 7.0], "O66": [2.23, 6.09, 10.35], "O67": [4.82, 5.15, 9.44], "O68": [7.8, 7.72, 10.59], "O69": [3.83, 4.72, 6.84], "O70": [4.14, 7.02, 7.84], "Sn71": [6.36, 0.38, 9.14], "Sn72": [0.6, 0.09, 3.59], "Sn73": [5.4, 4.9, 2.38], "Sn74": [7.77, 3.66, 6.32], "Sn75": [5.52, 10.23, 5.81], "Sn76": [8.55, 0.24, 6.04], "Sn77": [9.24, 5.21, 3.61], "Sn78": [0.81, 7.29, 3.57], "Sn79": [3.79, 1.7, 3.6], "Sn80": [10.53, 4.81, 7.51], "Sn81": [4.91, 6.32, 6.04], "Sn82": [0.67, 3.3, 2.94], "Sn83": [11.03, 5.66, 0.33], "Sn84": [9.44, 1.77, 1.52], "Sn85": [8.13, 9.8, 3.11], "Sn86": [8.03, 7.24, 6.11], "Sn87": [2.89, 7.26, 0.87], "Sn88": [6.24, 6.55, 9.92], "Sn89": [2.47, 9.07, 5.92], "Sn90": [3.48, 10.6, 0.98], "Sn91": [10.24, 0.2, 9.46], "Sn92": [7.72, 7.06, 1.58], "Sn93": [4.29, 2.73, 6.44], "Sn94": [2.8, 3.56, 0.54], "Sn95": [4.01, 8.82, 8.76], "Sn96": [5.76, 3.44, 9.37], "Sn97": [8.09, 8.77, 8.82], "Sn98": [11.02, 8.85, 1.03], "Sn99": [0.84, 1.53, 6.55], "Sn100": [8.79, 3.51, 10.0], "Sn101": [0.28, 7.73, 8.12], "Sn102": [2.98, 5.4, 8.56], "Sn103": [2.83, 1.33, 9.2], "Sn104": [4.58, 8.09, 3.49], "Sn105": [6.19, 1.75, 1.34], "Cl106": [6.62, 4.0, 4.14]}}, "gap_in_hse06_ev": 2.38, "gap_in_r2scan_ev": 1.26, "levels": [{"charges": "+1/0", "above_valence_edge_in_hse06_ev": 2.4, "below_conduction_edge_in_hse06_ev": -0.02, "above_valence_edge_in_r2scan_ev": 1.47, "notes_on_hse06": ["Here it lies above the conduction edge, so charge 0 is at best metastable."]}, {"charges": "0/−1", "above_valence_edge_in_hse06_ev": 1.95, "below_conduction_edge_in_hse06_ev": 0.43, "above_valence_edge_in_r2scan_ev": 1.21}, {"charges": "+1/−1", "above_valence_edge_in_hse06_ev": 2.18, "below_conduction_edge_in_hse06_ev": 0.2, "above_valence_edge_in_r2scan_ev": 1.34}], "vertical_levels": [{"from_charge": "0", "to_charge": "+1", "above_valence_edge_in_hse06_ev": -0.04, "below_conduction_edge_in_hse06_ev": 2.42, "notes_on_hse06": ["Here it lies within the valence band."]}, {"from_charge": "−1", "to_charge": "0", "above_valence_edge_in_hse06_ev": 0.49, "below_conduction_edge_in_hse06_ev": 1.89}], "u_by_charge_in_hse06_ev": {"0": -0.45}, "states_in_hse06": [{"charge": "+1", "unpaired_electrons": 0, "carriers": "on or beside the defect", "lowest_of_the_charges_tried_at_fermi_levels": "below 2.18 eV", "formation_energy_in_hse06_ev": -0.91, "formation_energy_in_r2scan_ev": -0.33, "correction_included_in_hse06_ev": 0.3, "bonds_of_the_added_Cl": "O at 1.77, O at 2.12 Å", "new_bonds_between_anions": ["O27–Cl106 at 1.77 Å"], "other_minima": [{"uncorrected_energy_over_this_in_hse06_ev": 0.76, "unpaired_electrons": 0}], "unpaired_electrons_tried_in_either_method": [0, 2], "starts": {"HSE06": 2, "r²SCAN": 21}, "largest_force_ev_per_angstrom": 0.014, "relaxed_positions_of_atoms_that_moved_over_0.15_angstrom": {"O9": [5.66, 3.06, 2.8], "O27": [8.28, 2.09, 5.5], "O57": [4.76, 1.1, 5.31], "O59": [3.61, 3.29, 4.67], "Sn74": [7.74, 3.83, 6.45], "Sn76": [8.59, 0.08, 6.09], "Cl106": [7.12, 2.53, 4.24]}}, {"charge": "0", "unpaired_electrons": 1, "carriers": "on or beside the defect", "formation_energy_in_hse06_ev": 1.49, "formation_energy_in_r2scan_ev": 1.15, "bonds_of_the_added_Cl": "Sn at 2.39 Å", "atoms_with_most_spin": [{"atom": "O27", "spin": 0.58, "from_the_added_atom_angstrom": 2.3, "bonds": "Sn at 2.01, Sn at 2.04 Å"}, {"atom": "Cl106", "spin": 0.34}], "unpaired_electrons_tried_in_either_method": [1], "starts": {"HSE06": 1, "r²SCAN": 15}, "largest_force_ev_per_angstrom": 0.012, "relaxed_positions_of_atoms_that_moved_over_0.15_angstrom": {"O9": [5.32, 3.07, 2.63], "O27": [8.76, 2.04, 5.81], "O44": [10.08, 0.65, 7.41], "O56": [4.84, 3.07, 0.18], "O59": [3.49, 3.28, 4.71], "Sn76": [8.62, 0.06, 6.12], "Cl106": [7.16, 2.69, 4.28]}}, {"charge": "−1", "unpaired_electrons": 0, "lowest_of_the_charges_tried_at_fermi_levels": "above 2.18 eV", "formation_energy_in_hse06_ev": 3.44, "formation_energy_in_r2scan_ev": 2.36, "correction_included_in_hse06_ev": -0.06, "bonds_of_the_added_Cl": "Sn at 2.32 Å", "unpaired_electrons_tried_in_either_method": [0], "starts": {"HSE06": 1, "r²SCAN": 11}, "largest_force_ev_per_angstrom": 0.027, "relaxed_positions_of_atoms_that_moved_over_0.15_angstrom": {"O5": [6.82, 5.59, 6.12], "O9": [5.11, 3.06, 2.44], "O27": [8.84, 1.99, 5.76], "O44": [10.13, 0.56, 7.46], "O56": [4.8, 3.03, 0.06], "O57": [4.78, 1.11, 5.25], "O59": [3.45, 3.25, 4.7], "Sn76": [8.64, 0.12, 6.12], "Sn105": [6.07, 1.77, 1.17], "Cl106": [6.76, 3.16, 4.29]}}]}